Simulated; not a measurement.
{"formula": "Ba3PtS2", "space_group": "Immm", "property": "Bader charges", "method": {"name": "r²SCAN+rVV10, with Bader's analysis of the density", "program": "our DFT code", "known_error": "In our tests on over 100 crystals, our DFT code's and VASP's mean charges of an element differed by 0.01 e in the median, and by about 0.3 e at most, in perchlorates, where our DFT code's match a calculation with all the electrons."}, "notes": ["A Bader charge is not an oxidation state: in a salt it's usually smaller, and in an alloy it also counts how the atoms share the space.", "Our own script averages the atoms' charges, and gives any maximum of the density on a bond between two like atoms of a non-metal or metalloid to those atoms.", "The values leave out spin–orbit coupling.", "The remaining notes are on the crystal's structure and ground state.", "The gap in r²SCAN+rVV10 is typically 20 to 30% too narrow, by our tests.", "With spin–orbit coupling a gap in r²SCAN+rVV10 is usually too narrow, so it needn't be nearer the real one than the gap without."], "values": {"mean_charges_e": {"Ba": 1.41, "Pt": -1.33, "S": -1.45}, "mean_basin_volumes_Å3": {"Ba": 27.2, "Pt": 39.7, "S": 36.5}}, "structure": {"cell": {"a": 4.498, "b": 6.372, "c": 13.556}, "sites": [["Ba", "2a", 0, 0, 0], ["Ba", "4i", 0, 0, 0.3329], ["Pt", "2d", 0.5, 0, 0.5], ["S", "4j", 0.5, 0, 0.1674]], "relaxed_in": "r²SCAN+rVV10", "starting_structure": "a calculated one from the Alexandria database"}, "ground_state": {"method": "r²SCAN+rVV10", "program": "our DFT code", "energy_above_hull_meV_per_atom": 61, "magnetic_order": "none"}, "run_times": {"this_property": ["Our DFT code, r²SCAN+rVV10 single point with Bader charges (6 atoms, 192 k-points): 17 s on 4 vCPUs (AMD EPYC)."]}}